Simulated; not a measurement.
{"subject": "Segregation of Ru in place of Al to the coincidence interface of Al-terminated θ-CuAl2(001) with Ta-terminated WC-type TaN(0001)", "series": ["Guests in place of Al at the coincidence interface of Al-terminated θ-CuAl2(001) with Ta-terminated WC-type TaN(0001), in which the guest changes", "Ru in place of Al at the interfaces of CuAl2 (θ phase), in which the other material or the faces that meet changes"], "method": "Plane-wave PAW r²SCAN, at a cutoff of 510 eV, with no spin–orbit coupling, zero-point energy or entropy. The periodic cell has 198 sites and one guest for every 1.08 nm² of the interface, 8.5 Å from its images. Its size is fixed, and its second interface, whose atoms are held, is 13.0 Å away across the CuAl2. The learned potential PET-MAD proposed forms at the interface from 83 starts. r²SCAN relaxed 7 of those forms, mostly the likeliest to be lowest. The perfect crystal, in a cell of 96 sites, was searched likewise. Throughout, the perfect crystal included, the guest replaces one Al atom. It may prefer another sort of site, which isn't compared here. A guest beside a vacancy wasn't tried, and a large one may lie lower there. Nor was it tried on the sites of the TaN or inside that, where it may lie lower. Relaxations ran to 0.015 eV/Å, looser than the program's default, on 4 k-points with a Gaussian smearing of 0.25 eV. Each energy is a single point on 22 k-points, at a smearing of 0.15 eV, with a search for lower electronic states, extrapolated to no smearing. In those the program solves a few k-points and interpolates to the rest, which isn't its default, and the search's trials take a coarser mesh. The other cells' meshes are about as dense. The other methods are such single points on r²SCAN's lowest structures, scaled to their own volume of CuAl2: PBEsol (480 eV, lengths × 1.0011) and RPBE (480 eV, lengths × 1.0199). Neighbours are an element's atoms up to 1.25 times as far as its nearest. A Bader charge is left out where the program warned that the basins are ill-defined. A segregation energy is a form's energy less that of the guest's lowest form in the perfect crystal, so a negative one means that the interface binds it. Whether the guest would dissolve or precipitate isn't tested.", "known_errors": "In our tests on 6 cases at interfaces, twice the area moved the lowest segregation energy by 0.04 eV on average (8% of the mean size, and at most 0.11 eV), and the change in the work of separation by 0.07 eV on average (8% of the mean size, and at most 0.18 eV). Harder searches on other potentials found a form over 0.05 eV lower, in the bulk or at the interface, in none of 20 random cases, and on the faces in 4 of 20. None of those tests had a compound wire or SiO2. ", "lab_check": "Too few measurements could be compared to pass or fail our segregation energies at interfaces. Against the only one, a loosely measured enthalpy at Al's interface with Al₂O₃, r²SCAN bound the guest too weakly, by 57% of the measured size.", "clean_interface": {"method": "r²SCAN", "surface_cells_of_wire_and_partner": [3, 15], "angle_between_their_shortest_lattice_vectors_deg": 15.0, "wire_strain_percent": 0, "partner_principal_strains_percent": [0.1, -3.7], "wire_thickness_A": 13.0, "partner_thickness_A": 11.0, "wire_atoms_in_a_full_layer": 18, "wire_atoms_added_at_the_interface": 3, "wires_outer_layers": [{"atoms": 15, "spacing_from_the_partners_first_layer_A": 2.29}], "pairs_across_the_interface": {"Al-N": {"shortest_A": 3.65}, "Al-Ta": {"shortest_A": 2.73, "within_3.49_A": {"pairs_per_nm2": 41.7, "mean_A": 2.83}}, "Cu-Ta": {"shortest_A": 4.0}}, "work_of_separation_J_m2": 4.26, "parted_face": "The faces keep the interface's own arrangement or number of atoms, so they aren't both perfect.", "work_of_adhesion_against_a_perfect_face_J_m2": 3.75, "work_of_parting_one_layer_within_the_wire_J_m2": 2.36, "found_by": "learned potentials' searches over translations and the number of the wire's formula units, with the lowest forms relaxed in r²SCAN. The orientation and termination were chosen, and the interface was kept sharp.", "antisites": "Unlike atoms of the wire have changed places beside the clean interface, so some may lie on the other element's sites. Sites here are named by their atoms in the clean cell. So a guest or vacancy in such an atom's place is really on the other sublattice, and its binding includes that antisite's removal, while the other element in its place restores the crystal's order."}, "in_the_perfect_crystal": [{"form": "in place of Al", "r²SCAN": {"site_without_the_guest": {"neighbours": "4 Cu at a mean 2.56 Å and 11 Al at a mean 3.04 Å", "Voronoi_volume_A3": 15.6}, "guest_to_neighbours_A": {"Al": [2.45, 2.78, 2.79, 2.87, 2.88, 2.89, 2.9, 2.98, 3.01], "Cu": [2.72, 2.72, 2.72, 2.74]}, "guest_Voronoi_volume_A3": 15.0, "largest_move_of_the_host_A": 0.24, "guest_Bader_charge_e": -1.53}}], "at_the_interface": [{"form": "in place of Al, 3.5 Å from the plane (the tightest site)", "such_places_per_nm2": 0.93, "r²SCAN": {"site_without_the_guest": {"neighbours": "5 Cu at a mean 2.60 Å and 6 Al at a mean 2.85 Å", "Voronoi_volume_A3": 15.2}, "guest_off_that_site_A": 0.52, "guest_to_neighbours_A": {"Al": [2.48, 2.49, 2.62, 2.66, 2.74, 2.79, 2.88], "Cu": [2.59, 2.71, 2.84, 2.85, 3.06]}, "guest_Voronoi_volume_A3": 14.2, "largest_move_of_the_host_A": 0.52, "guest_Bader_charge_e": -2.48, "segregation_energy_eV": -1.12}}, {"form": "in place of Al, 3.6 Å from the plane", "such_places_per_nm2": 0.93, "r²SCAN": {"site_without_the_guest": {"neighbours": "3 Cu at a mean 2.64 Å and 6 Al at a mean 2.85 Å", "Voronoi_volume_A3": 17.6}, "guest_off_that_site_A": 0.57, "guest_to_neighbours_A": {"Al": [2.51, 2.58, 2.61, 2.69, 2.74, 2.75, 2.86, 2.99], "Cu": [2.65, 2.74, 3.01]}, "guest_Voronoi_volume_A3": 15.0, "largest_move_of_the_host_A": 0.56, "guest_Bader_charge_e": -2.67, "segregation_energy_eV": -0.97}}, {"form": "in place of Al, 1.2 Å from the plane", "such_places_per_nm2": 0.93, "r²SCAN": {"site_without_the_guest": {"neighbours": "9 Al at a mean 2.95 Å, 3 Ta at a mean 2.85 Å, 2 Cu at a mean 3.40 Å and 3 N at a mean 4.41 Å", "Voronoi_volume_A3": 16.9}, "guest_off_that_site_A": 0.39, "guest_to_neighbours_A": {"Al": [2.53, 2.68, 2.72, 2.74, 2.75, 2.78, 2.81, 2.91, 2.95], "Cu": [2.96, 3.59], "Ta": [3.14, 3.17, 3.18]}, "guest_Voronoi_volume_A3": 15.8, "largest_move_of_the_host_A": 0.21, "segregation_energy_eV": -0.85}}, {"form": "in place of Al, 1.2 Å from the plane", "such_places_per_nm2": 0.93, "r²SCAN": {"site_without_the_guest": {"neighbours": "8 Al at a mean 2.90 Å, 3 Ta at a mean 2.84 Å and 2 N at a mean 4.24 Å", "Voronoi_volume_A3": 17.7}, "guest_off_that_site_A": 0.56, "guest_to_neighbours_A": {"Al": [2.58, 2.63, 2.65, 2.68, 2.72, 2.74, 2.77, 2.92, 3.13], "Cu": [3.06], "Ta": [3.13, 3.17, 3.35]}, "guest_Voronoi_volume_A3": 16.0, "largest_move_of_the_host_A": 0.87, "segregation_energy_eV": -0.69}}, {"form": "in place of Al, 1.1 Å from the plane", "such_places_per_nm2": 0.93, "r²SCAN": {"site_without_the_guest": {"neighbours": "1 Cu at a mean 2.48 Å, 7 Al at a mean 2.87 Å and 3 Ta at a mean 2.82 Å", "Voronoi_volume_A3": 16.5}, "guest_off_that_site_A": 0.51, "guest_to_neighbours_A": {"Al": [2.67, 2.67, 2.69, 2.74, 2.76, 2.78, 2.81, 2.92, 3.0], "Cu": [2.85, 3.4], "Ta": [3.15, 3.16, 3.29]}, "guest_Voronoi_volume_A3": 16.1, "largest_move_of_the_host_A": 0.92, "segregation_energy_eV": -0.59}}, {"form": "in place of Al, 1.2 Å from the plane", "such_places_per_nm2": 0.93, "r²SCAN": {"site_without_the_guest": {"neighbours": "1 Cu at a mean 2.44 Å, 7 Al at a mean 2.92 Å and 3 Ta at a mean 2.84 Å", "Voronoi_volume_A3": 17.3}, "guest_off_that_site_A": 0.43, "guest_to_neighbours_A": {"Al": [2.66, 2.69, 2.72, 2.81, 2.82, 2.83, 2.84, 2.86, 3.01], "Cu": [2.82, 3.3, 3.36], "Ta": [3.16, 3.18, 3.23]}, "guest_Voronoi_volume_A3": 16.3, "largest_move_of_the_host_A": 0.65, "guest_Bader_charge_e": -1.88, "segregation_energy_eV": -0.4}}, {"form": "in place of Al, 1.2 Å from the plane (the roomiest site)", "such_places_per_nm2": 0.93, "r²SCAN": {"site_without_the_guest": {"neighbours": "1 Cu at a mean 2.76 Å, 7 Al at a mean 2.95 Å and 3 Ta at a mean 2.87 Å", "Voronoi_volume_A3": 18.3}, "guest_off_that_site_A": 0.33, "guest_to_neighbours_A": {"Al": [2.71, 2.74, 2.74, 2.76, 2.77, 2.79, 2.84, 2.84, 3.06], "Cu": [2.93, 3.61], "Ta": [3.13, 3.14, 3.14]}, "guest_Voronoi_volume_A3": 16.4, "largest_move_of_the_host_A": 0.46, "segregation_energy_eV": -0.36}}], "lowest_form": {"segregation_energy_eV": {"r²SCAN": -1.12, "PBEsol": -0.99, "RPBE": -1.0}, "agreement": "The methods agree on the sign. In r²SCAN, PBEsol and RPBE the interface binds the guest. They span 0.13 eV, or 12% of the largest."}, "cohesion": {"method": "The cell is parted between its two materials by 13 Å of vacuum, with a dipole correction, and relaxed. The change in the work of separation is the guest's energy on the faces less that in its lowest form at the interface (Rice and Wang's measure), so a positive one strengthens it and a negative one embrittles it. This is ideal brittle parting, with no plasticity, and it matters only as far as the guest gathers there. r²SCAN relaxed 5 of the potential's forms on the faces. The two materials stay joined at the cell's second interface.", "lab_check": "This sort missed its lab check, of the sign of a guest's effect on adhesion. With the guest in the lowest form that counted on either face, r²SCAN (in some cases r²SCAN+rVV10) had the right sign in 12 of 13 cases where it lowers a measured adhesion, and in 6 of 11 where it raises one (3 of 11 before we found values on oxides' faces unsound, and stopped counting them). With the guest kept on the wire's face those were 9 of 13 and 9 of 11. Most of the measurements are loose, and a bare face can be far more reactive than a real one.", "doubts": ["Some of these results are doubtful; see the notes after them."], "with_the_guest_on_the_face_of_the_wire": {"form": "in place of Al, 1.3 Å beneath the outermost plane of the face of CuAl2, though open to the vacuum", "r²SCAN": {"site_without_the_guest": {"neighbours": "8 Al at a mean 2.75 Å"}, "guest_off_that_site_A": 0.37, "guest_to_neighbours_A": {"Al": [2.45, 2.49, 2.5, 2.54, 2.54, 2.55, 2.57, 2.62]}, "largest_move_of_the_host_A": 1.36, "change_in_work_function_eV": -0.04, "segregation_energy_eV": -2.09}, "change_in_work_of_separation_eV_per_guest": {"r²SCAN": -0.97, "PBEsol": -0.98, "RPBE": -1.02}, "at_this_coverage": {"r²SCAN": {"J_m2": -0.14, "percent_of_the_clean_work": -3.4}}, "agreement": "The methods agree on the sign. In r²SCAN, PBEsol and RPBE it lowers the work of this parting, which may not be the easiest. They span 0.05 eV, or 5% of the largest."}, "with_the_guest_on_the_face_of_the_other_material": "No form there counted, so there's no value, though that parting may be the easier one.", "notes_on_the_results": {"doubts": ["In r²SCAN, on the faces, the cell without the guest is magnetic, which may be an artefact.", "The clean CuAl2 parts more easily within itself, so this isn't where the joint would break, and its own atoms may also gain by staying on the other face.", "So its faces are metastable, and the value of a guest that disturbs them is unsure by up to about 1.5 eV."]}}, "structure": {"about": "The lowest form at the interface, relaxed in r²SCAN, in Å, from the guest outwards. The interface is normal to z.", "cell": [[6.001, 6.001, 0.0], [-12.001, 6.001, 0.0], [-0.927, -0.064, 23.993]], "atoms": "Ru 0.00 0.00 0.00; Al -1.21 -0.43 2.12; Al 0.63 -2.30 -0.73; Cu 1.31 1.39 -1.74; Al 0.83 1.41 2.04; Al 2.62 -0.32 -0.33; Cu -1.61 -2.13 0.45; Al -2.71 0.05 -0.37; Al 1.47 -1.30 1.99; Cu 0.24 2.83 0.12; Cu -1.59 2.06 -1.17; Al -0.73 0.33 -2.77; Cu -1.62 -1.77 -1.90; Al -1.90 2.28 1.94; Al 2.13 -0.72 -3.02; Al -0.34 -3.43 2.08; Al 3.60 0.69 2.06; Al 0.29 -2.60 -3.37; Cu 2.93 -3.19 -0.23; Ta 0.44 -0.13 4.39; Al 0.16 3.29 -2.99; Al -3.92 0.21 2.15; Al -3.67 -2.57 -0.80; Cu -1.80 4.19 0.25; Cu 1.15 1.33 -4.22; Al -3.35 -2.56 2.05; Cu 0.92 -4.63 0.23; Al -0.01 4.31 2.10; Al -2.77 2.22 -3.31; Cu 4.16 -1.72 -1.83; Al 4.58 1.64 -0.75; Cu -1.90 -1.71 -4.28; Al -3.86 -0.81 -3.05; Ta -2.36 0.70 4.34; Al 3.23 2.23 -3.16; Cu -4.88 1.31 0.33; Ta -1.57 -2.13 4.35; Ta -0.36 2.67 4.36; Cu 1.14 -4.58 -2.07; Al 2.39 -4.09 2.07; Al -3.90 3.30 -0.86; Al 4.30 -2.13 1.97; Cu -1.87 4.39 -2.09; Ta 2.43 1.87 4.34; Al 0.07 -0.62 -5.32; Ta 1.23 -2.91 4.33; Cu -4.82 1.27 -2.07; Ta 3.22 -0.93 4.34; Al 3.25 -3.75 -3.11; Al -5.78 -0.73 -0.81; Al -0.84 2.23 -5.45; N -1.18 -0.52 5.82; Al 5.10 0.29 -3.15; Al -4.75 3.09 2.02; N 0.84 1.49 5.82; Al -2.76 0.32 -5.50; N 1.63 -1.32 5.83; Al 3.14 0.29 -5.35; Cu 4.08 -1.78 -4.35; Al -2.81 5.16 2.14; Ta -4.36 -1.33 4.35; Al 6.24 -0.76 -0.82; Ta -3.15 3.48 4.34; Cu -1.79 4.32 -4.49; Al 5.21 -3.79 -0.83; Al 3.07 -5.75 -0.68; N -1.97 2.30 5.82; Cu 1.23 -4.63 -4.48; Al -0.95 -3.78 -5.41; Cu -4.84 1.18 -4.45; Al 6.37 -0.12 2.05; N -0.37 -3.32 5.81; Al 1.93 3.48 -5.47; Cu 1.08 1.12 -6.65; Ta 5.22 1.06 4.35; N 3.62 0.68 5.82; Ta -5.16 1.49 4.37; Ta 4.04 -3.72 4.32; N -3.97 0.29 5.82; N -3.17 -2.52 5.82; Cu -1.72 -1.68 -6.69; Al -6.74 1.08 2.00; N 0.03 4.29 5.82; Ta 0.44 -0.12 7.26; Al 6.18 -2.67 -3.18; N 2.43 -4.11 5.81; Al -4.00 3.38 -5.41; Al 2.55 -3.22 -6.35; N 4.43 -2.12 5.80; Ta 6.03 -1.73 4.32; Al -6.87 0.33 -3.30; Ta -2.36 0.68 7.25; Ta -1.56 -2.12 7.25; Ta -0.36 2.69 7.25; Ta 2.44 1.88 7.26; Ta 1.24 -2.92 7.26; Ta 3.24 -0.92 7.26; Cu 4.24 -1.46 -6.75; N -4.77 3.10 5.81; Cu -2.15 3.89 -6.83; N -2.77 5.09 5.81; Al 6.15 -0.79 -5.39; Cu -4.59 1.49 -6.81; Al 3.35 1.94 -7.42; Ta -7.15 -0.52 4.35; Al 5.20 -3.74 -5.68; Ta -4.36 -1.32 7.25; Al -0.25 -0.44 -8.55; Ta -3.16 3.49 7.25; N 6.43 -0.12 5.81; Al -6.03 -0.62 -6.25; Al 8.12 -0.67 -3.22; Al -0.88 2.26 -8.44; Al 3.08 -5.86 -5.78; N -1.16 -0.51 8.71; N 0.85 1.49 8.71; Al 2.58 -0.48 -8.53; Al -2.96 0.17 -8.44; N 1.65 -1.32 8.72; N -6.77 1.10 5.82; Ta 5.24 1.08 7.26; Ta -5.16 1.49 7.25; Ta 4.04 -3.71 7.26; Al -0.23 -3.29 -8.51; Ta 8.03 0.28 4.35; Cu 1.45 1.63 -8.90; N -1.96 2.29 8.70; N -0.36 -3.32 8.72; Cu -2.33 -2.15 -8.90; N 3.64 0.68 8.72; N -3.96 0.29 8.70; Ta 6.04 -1.71 7.26; N -3.16 -2.52 8.71; Cu 6.76 1.05 -6.81; Al -3.52 2.80 -8.58; Cu 3.60 -2.61 -8.72; Cu 1.91 -4.30 -8.72; N 2.44 -4.11 8.72; Al -4.82 -1.88 -8.54; N 4.44 -2.11 8.72; Al 5.33 -0.05 -8.54; Cu -1.29 4.74 -8.80; Ta 0.45 -0.11 10.16; Ta -7.16 -0.51 7.25; Cu -5.43 0.59 -8.80; N -4.76 3.09 8.71; Ta -2.35 0.69 10.16; N -2.76 5.09 8.71; Ta -1.55 -2.12 10.16; Ta -0.35 2.69 10.15; Al 4.23 -4.93 -8.34; Al 5.95 -2.78 -8.34; Ta 2.45 1.88 10.18; Ta 1.25 -2.92 10.17; N -5.96 -1.71 8.70; Ta 3.25 -0.91 10.18; Ta 8.04 0.29 7.26; N 6.44 -0.11 8.72; Ta -1.44 0.76 -10.89; Ta 1.36 -0.05 -10.96; N -6.76 1.10 8.71; Ta -4.35 -1.32 10.15; Ta -0.62 -2.04 -10.95; Ta -3.15 3.49 10.16; Ta 0.54 2.78 -10.97; Ta 2.15 -2.82 -10.91; Ta -5.15 1.49 10.16; Ta 5.25 1.08 10.18; Ta 3.39 1.93 -10.83; Ta -3.46 -1.22 -10.97; Ta 4.05 -3.71 10.18; Al 8.07 -0.66 -8.35; N -1.16 -0.50 11.59; Ta -2.21 3.52 -10.95; Ta 4.17 -0.88 -10.92; N 0.86 1.50 11.62; N 1.66 -1.31 11.60; Ta -4.20 1.54 -10.95; Ta 2.05 -5.71 10.19; N -1.95 2.28 11.58; Ta 6.05 -1.71 10.19; N -0.35 -3.31 11.60; N 3.66 0.69 11.63; N -3.94 0.29 11.58; N -3.15 -2.52 11.62; Ta -7.15 -0.51 10.14; Ta 5.00 -3.67 -10.87; N 2.45 -4.10 11.65; Ta 6.20 1.15 -10.92; Ta 2.99 -5.68 -10.87; Ta -6.21 -0.47 -10.99; N 4.47 -2.12 11.64; N -4.75 3.09 11.61; N -2.75 5.08 11.60; Ta 6.99 -1.67 -10.82; N -5.95 -1.71 11.55; N 6.46 -0.12 11.64; N -6.74 1.09 11.60"}, "run_times": ["relaxations with the learned potential PET-MAD, which propose the guest's sites, 3 runs (96 to 198 atoms): 46 to 935 s each on 16 vCPUs (AMD EPYC, Intel Xeon).", "r²SCAN relaxation, 2 runs (96 atoms): 94 to 191 s each on 8 vCPUs (AMD EPYC).", "r²SCAN single point, with a search for lower electronic states, in the DFT code (96 atoms): 359 s on 8 vCPUs (AMD EPYC).", "r²SCAN single point, with a search for lower electronic states, in the DFT code (96 atoms): 206 s on 16 vCPUs (Intel Xeon).", "PBEsol stresses of the perfect crystal, for its lattice, in the DFT code (6 atoms): 51 s on 16 vCPUs (AMD EPYC).", "PBEsol single point, with a search for lower electronic states, in the DFT code, 2 runs (96 atoms): 186 to 524 s each on 8 vCPUs (Intel Xeon).", "RPBE stresses of the perfect crystal, for its lattice, in the DFT code (6 atoms): 49 s on 16 vCPUs (AMD EPYC).", "RPBE single point, with a search for lower electronic states, in the DFT code, 2 runs (96 atoms): 235 to 367 s each on 8 vCPUs (AMD EPYC, Intel Xeon).", "r²SCAN relaxation, 20 runs (198 atoms): 16 to 185 s each on one H100.", "r²SCAN relaxation, 5 runs (198 atoms): 533 to 2,405 s each on 16 vCPUs (AMD EPYC, Intel Xeon, Intel Xeon 6975P-C).", "r²SCAN single point, with a search for lower electronic states, in the DFT code, 12 runs (198 atoms): 49 to 444 s each on one H100.", "r²SCAN relaxation, in which at least one calculation stopped for want of memory, 3 runs: 744 to 2,347 s each on 16 vCPUs (AMD EPYC, Intel Xeon).", "PBEsol single point, with a search for lower electronic states, in the DFT code, 5 runs (198 atoms): 35 to 93 s each on one H100.", "RPBE single point, with a search for lower electronic states, in the DFT code, 5 runs (198 atoms): 32 to 210 s each on one H100."]}